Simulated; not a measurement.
{"formula": "Ca2Cu3GaGe4", "space_group": "P-4m2", "property": "relaxed structure and formation energy", "method": {"name": "r²SCAN", "program": "dft", "known_error": "On alloys and other crystals with few anions or none in our tests, it missed measured formation enthalpies by 0.05 eV per atom and volumes by 1.5% on average. Its competing phases and elements may have used any of our builds. Put on one zero, their energies agreed within 0.13 meV per atom in nine of ten, but about one magnetic run in fifty ended in another state."}, "notes": ["A learned potential took the relaxation's first steps, and DFT finished it. No distortion of lower symmetry was looked for, except any that an order of spins or orbitals brings, so the crystal may be unstable against one.", "The hull is built from a list of measured and predicted phases of these elements, in the same method. Most of those were relaxed by a learned potential and then loosely by DFT, which in a few left the potential's cell as it was.", "In our tests the cohesive energies of 22 transition metals missed by 0.4 eV per atom on average, and a compound carries its elements' errors in proportion.", "The states at the Fermi level are averaged over about 0.1 eV.", "A label such as Cu1 counts that element's sites, in the structure's order.", "The formation energy is relative to fcc Ca, fcc Cu, α-Ga and diamond Ge.", "Our list of phases has no other structure of this formula, so none was compared."], "structure": {"cell": {"a": 4.059, "c": 10.715}, "sites": [["Ca", "2g", 0, 0.5, 0.2541], ["Cu", "1a", 0, 0, 0], ["Cu", "2g", 0, 0.5, 0.6348], ["Ga", "1b", 0.5, 0.5, 0], ["Ge", "1c", 0.5, 0.5, 0.5], ["Ge", "1d", 0, 0, 0.5], ["Ge", "2g", 0, 0.5, 0.8574]], "relaxed_in": "r²SCAN", "before_relaxation": {"source": "a calculated one from the Alexandria database", "space_group": "P-4m2", "cell": {"a": 4.1, "c": 10.85}, "sites": [["Ca", "2g", 0, 0.5, 0.2526], ["Cu", "1a", 0, 0, 0], ["Cu", "2g", 0, 0.5, 0.6356], ["Ga", "1b", 0.5, 0.5, 0], ["Ge", "1c", 0.5, 0.5, 0.5], ["Ge", "1d", 0, 0, 0.5], ["Ge", "2g", 0, 0.5, 0.8571]]}}, "values": {"formation_energy_eV_per_atom": -0.392, "energy_above_hull_meV_per_atom": 21, "cohesive_energy_eV_per_atom": 3.81, "band_gap_eV": 0.0, "states_at_fermi_level_per_eV_per_atom": 0.22, "unenhanced_sommerfeld_coefficient_mJ_per_K2_per_mol_of_atoms": 0.52, "density_g_per_cm3": 5.93, "volume_Å3_per_atom": 17.66, "magnetic_order": "none", "dimensions_of_bonding": 3, "is_polar": false, "nearest_neighbours_Å": {"Cu–Ge": 2.39, "Ga–Ge": 2.54, "Ca–Cu": 3.11}, "neighbours": {"Ca": "6 Cu (4 at 3.11 and 2 at 3.40 Å), 8 Ge (4 at 3.11 and 4 at 3.33 Å) and 2 Ga at 3.40 Å", "Cu1": "4 Ge at 2.54 Å, 4 Ga at 2.87 Å and 4 Ca at 3.40 Å", "Cu2": "5 Ge (1 at 2.39 and 4 at 2.49 Å) and 4 Ca at 3.11 Å", "Ga": "4 Ge at 2.54 Å, 4 Cu at 2.87 Å and 4 Ca at 3.40 Å", "Ge1 and Ge2": "4 Cu at 2.49 Å, 4 Ge at 2.87 Å and 4 Ca at 3.33 Å [distorted cuboctahedron]", "Ge3": "3 Cu (1 at 2.39 and 2 at 2.54 Å), 2 Ga at 2.54 Å and 4 Ca at 3.11 Å"}, "lowest_mixture_of_other_formulas": [{"formula": "CaCu2Ge2", "space_group": "I4/mmm", "share_of_atoms": 0.741, "formation_energy_eV_per_atom": -0.414, "structure_is_from": "the Materials Project"}, {"formula": "CaGa2Ge3", "space_group": "Cmc2_1", "share_of_atoms": 0.178, "formation_energy_eV_per_atom": -0.354, "structure_is_by_analogy": true}, {"formula": "CaGaGe", "space_group": "P6_3/mmc", "share_of_atoms": 0.044, "formation_energy_eV_per_atom": -0.619, "structure_is_from": "the Materials Project"}, {"formula": "Ca2CuGa7", "space_group": "P4mm", "share_of_atoms": 0.037, "formation_energy_eV_per_atom": -0.433, "structure_is_by_analogy": true}], "energy_above_that_mixture_meV_per_atom": 21}, "notes_on_the_results": {"notes": ["No lower state came from starting with parallel spins."]}, "run_times": {"relaxation_and_ground_state": ["The learned potential PET-MAD, first guess at the structure, which DFT may not use (10 atoms): 10 s on 4 vCPUs (Intel Xeon).", "r²SCAN single point, 5 runs (10 atoms): from 13 s (196 k-points, light settings) to 27 s (486 k-points) on 4 vCPUs (AMD EPYC), summing to 1.7 min.", "r²SCAN relaxation, 2 runs (10 atoms, 6 steps): 15 s (256 k-points) and 18 s (486 k-points) on 16 vCPUs (AMD EPYC).", "r²SCAN single point with band energies (10 atoms, 256 k-points, bands at 126 k-points): 14 s on 16 vCPUs (AMD EPYC).", "Together these used 20 vCPU-minutes."]}}